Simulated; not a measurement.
{"formula": "B2O3", "space_group": "P3_121", "property": "piezoelectric response", "method": {"name": "r²SCAN, from the Berry phases and stresses of strained cells, the Born charges and the vibrations at Γ, at 0 K", "program": "dft", "known_error": "In our tests of r²SCAN on three crystals like wurtzite, d₃₃ was 2 to 20% from the measured one, and a soft crystal's coefficients, or those whose electrons' and atoms' parts largely cancel, can be much further off."}, "notes": ["The coefficients are the independent ones of one domain, in Voigt's notation, with x along a and y in the plane of a and b. e is for a held strain, and d for a free crystal.", "The remaining notes are on the crystal's structure and ground state.", "The gap in r²SCAN is typically 20 to 30% too narrow, by our tests."], "structure": {"cell": {"a": 4.346, "c": 8.398}, "sites": [["B", "6c", 0.1682, 0.3977, 0.8914], ["O", "3a", 0.8398, 0, "1/3"], ["O", "6c", 0.1431, 0.5454, 0.462]], "relaxed_in": "r²SCAN", "starting_structure": "a measured one from the Crystallography Open Database"}, "values": {"largest_longitudinal_e_C_per_m2": 0.2, "largest_longitudinal_d_pC_per_N": 1.5, "largest_shear_d_pC_per_N": 3.1, "size_of_hydrostatic_d_pC_per_N": 0.0, "largest_longitudinal_g_mV_m_per_N": 33.6, "largest_thickness_coupling_k2_percent": 0.5, "largest_shear_thickness_coupling_k2_percent": 1.5, "largest_clamped_film_e31f_C_per_m2": 0.27, "largest_harvesting_figure_GPa": 1.7, "e_C_per_m2": {"e11": -0.2, "e14": 0.09}, "d_pC_per_N": {"d11": -1.5, "d14": 1.0}, "elastic_constants_GPa": {"C11": 171, "C12": 45.6, "C13": 10.8, "C33": 57.1, "C44": 47.1, "C14": -13.7}}, "ground_state": {"method": "r²SCAN", "program": "dft", "energy_above_hull_meV_per_atom": 0, "magnetic_order": "none"}, "notes_on_the_results": {"notes": ["The longitudinal e is largest in size along a, at −0.20 C/m². Of that, +0.36 comes from the electrons with the atoms held, and −0.56 from the atoms' shifts, to which the vibration at 1262 cm⁻¹ (55% B and 45% O, by kinetic energy) gives −0.34.", "A plate's most nearly longitudinal thickness vibration has a coupling k² of up to 0.5%, with the plate's normal along a. Along it, the static permittivity with the cell held is 4.9, and the stiffness against stretching is 171 GPa. A shear thickness vibration's k² is up to 1.5%, with the normal along (x, y, z) = (0.00, −0.99, 0.12). Its motion is along (x, y, z) = (1.00, 0.00, 0.00), with an e of 0.21 C/m² in size and a stiffness at zero field of 65.9 GPa. The static permittivity along that normal is 4.9.", "In a film that its substrate holds in the plane, the transverse coefficient e₃₁,f, which is the charge on its faces for a stretch in the plane, is up to 0.27 C/m² in size, with the film's normal along a. With that normal, e₃₁,f is +0.27 C/m² for a stretch along (x, y, z) = (0.00, 0.97, 0.26), against −0.01 for one across that. Of the +0.27, −0.36 comes from the electrons with the atoms held, and +0.63 from the atoms' shifts. The harvesting figure e₃₁,f²/ε is up to 1.7 GPa, with the normal along a, where the film's relative permittivity is 5.0.", "In size, the largest longitudinal d is 1.5 pC/N, along a. The largest voltage coefficient g of a plate with electrodes on its faces, which is d over the free crystal's permittivity, both along its normal, is 33.6 mV m/N, along a. The largest shear coefficient of any cut is 3.1 pC/N in size, with the field along (x, y, z) = (0.00, −0.99, 0.16), and the shear in a plane that contains the field. The crystal isn't polar, so an equal pressure on all sides gives no polarisation."]}, "run_times": {"this_property": ["r²SCAN DFPT Γ-point phonons, permittivity and Born charges with their ground state (15 atoms, 81 k-points, 81-point k-mesh for the density and further k-points of its own for the field's response): 16 s on 16 vCPUs (AMD EPYC).", "r²SCAN single point with Berry-phase polarisation, 5 runs (15 atoms, 108 k-points): 13 to 21 s each on 4 vCPUs (AMD EPYC), summing to 91 s.", "Together these used 10 vCPU-minutes."]}}